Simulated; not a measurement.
{"formula": "HfGe2O6", "space_group": "C2/c", "property": "Seebeck coefficient against doping and temperature", "of": {"carriers": "electrons"}, "method": {"name": "Boltzmann equation at a constant relaxation time, on r²SCAN's bands with spin–orbit coupling", "program": "The DFT code and BoltzTraP2 26.3.1"}, "notes": ["BoltzTraP2 interpolated the bands from 166 k-points that symmetry leaves distinct, and misses further points near the edges by about 1 meV.", "Each mass is that of one parabolic band with as many electrons and the same conductivity or Seebeck coefficient.", "The values without an axis are for grains of all orientations side by side. In so low a symmetry the axes are the conductivity's principal ones, which are found anew at each doping and temperature.", "While one sign of carrier conducts, the coefficient depends on how the relaxation time changes with energy, and not on its length. The second set of values has scattering in proportion to the density of states, which in doped crystals missed measurements by more, nearly always falling short, and sometimes had the wrong sign.", "The highest power factor is sought among the dopings of 10¹⁷ to 10²¹ per cm³ that give the coefficient the carriers' own sign, and leave the Fermi level within 0.5 eV of the gap.", "Doping only moves the Fermi level in the static crystal's bands, which is crude at 10²¹ per cm³. Phonon drag and polarons are left out, and whether the crystal can be so doped or so heated isn't calculated.", "The remaining notes are on the crystal's structure and ground state.", "The gap in r²SCAN is typically 20 to 30% too narrow, by our tests."], "caution": "Some of these results are doubtful; see the notes after them.", "structure": {"cell": {"a": 10.187, "b": 9.296, "c": 5.649, "beta": 109.46}, "sites": [["Hf", "4e", 0, 0.107, 0.25], ["Ge", "8f", 0.2012, 0.417, 0.2505], ["O", "8f", 0.1147, 0.0627, 0.6298], ["O", "8f", 0.134, 0.4913, 0.953], ["O", "8f", 0.1456, 0.2405, 0.2303]], "relaxed_in": "r²SCAN", "starting_structure": "a calculated one from the Alexandria database"}, "values": {"net_doping_per_cm3": [1e+18, 1e+19, 1e+20, 1e+21], "seebeck_coefficient_microvolt_per_K": {"300 K": [-420, -228, -78, -27], "600 K": [-514, -318, -142, -49], "900 K": [-572, -375, -191, -67]}, "seebeck_coefficient_with_scattering_by_density_of_states_microvolt_per_K": {"300 K": [-368, -181, -47, 2], "600 K": [-457, -262, -92, -5], "900 K": [-509, -312, -129, -13]}, "seebeck_coefficient_by_axis_microvolt_per_K": {"best conducting": {"300 K": [-422, -230, -81, -29], "600 K": [-517, -322, -146, -54], "900 K": [-578, -381, -197, -73]}, "second": {"300 K": [-420, -229, -79, -29], "600 K": [-515, -319, -144, -53], "900 K": [-576, -379, -195, -71]}, "third": {"300 K": [-416, -224, -72, -2], "600 K": [-502, -306, -126, -7], "900 K": [-550, -352, -164, -15]}}, "conductivity_over_relaxation_time_1e18_per_ohm_m_s": {"300 K": [0.05, 0.5, 4.7, 33], "600 K": [0.047, 0.47, 4.5, 32], "900 K": [0.044, 0.44, 4.2, 31]}, "conductivity_over_relaxation_time_by_axis_1e18_per_ohm_m_s": {"best conducting": {"300 K": [0.065, 0.64, 6.1, 49], "600 K": [0.062, 0.62, 6.0, 48], "900 K": [0.059, 0.59, 5.7, 46]}, "second": {"300 K": [0.056, 0.55, 5.2, 40], "600 K": [0.053, 0.52, 5.0, 39], "900 K": [0.05, 0.5, 4.8, 38]}, "third": {"300 K": [0.031, 0.3, 2.7, 10], "600 K": [0.027, 0.27, 2.4, 9.4], "900 K": [0.024, 0.23, 2.1, 8.7]}}, "fermi_level_above_the_conduction_band_bottom_eV": {"300 K": [-0.06, 0.01, 0.13, 0.48], "600 K": [-0.18, -0.06, 0.11, 0.47], "900 K": [-0.32, -0.14, 0.07, 0.45]}, "conductivity_mass_in_electron_masses": {"300 K": [0.56, 0.56, 0.6, 0.85], "600 K": [0.59, 0.6, 0.63, 0.87], "900 K": [0.64, 0.64, 0.67, 0.91]}, "seebeck_mass_in_electron_masses": {"300 K": [0.56, 0.57, 0.59, 0.89], "600 K": [0.58, 0.59, 0.61, 0.82], "900 K": [0.61, 0.62, 0.64, 0.76]}, "highest_power_factor_over_relaxation_time_1e10_W_per_m_K2_s": {"300 K": 3.2, "600 K": 9.0, "900 K": 17}, "doping_at_that_power_factor_per_cm3": {"300 K": 4e+19, "600 K": 1e+20, "900 K": 3e+20}, "seebeck_coefficient_at_that_power_factor_microvolt_per_K": {"300 K": -131, "600 K": -130, "900 K": -121}, "gap_of_these_bands_eV": 4.75}, "ground_state": {"method": "r²SCAN", "program": "dft", "energy_above_hull_meV_per_atom": 63, "magnetic_order": "none"}, "notes_on_the_results": {"notes": ["The bands have a gap of 4.75 eV, against a gap of 4.75 eV without spin–orbit coupling.", "Within 0.3 eV of their bottom, the conduction bands have minima at Γ (one valley)."], "on_the_method": {"known_error": "In our only tests with gaps over 1 eV in r²SCAN, on three oxides and TiCoSb, whose gaps reach 2.2 eV, it fell short of all 14 measured coefficients, typically by a third."}}, "run_times": {"this_property": ["r²SCAN+SOC single point with band energies, 2 runs (18 atoms, 36 k-points): 19 s (bands at 51 k-points) and 22 s (bands at 40 k-points) on 16 vCPUs (AMD EPYC).", "r²SCAN+SOC single point with band energies (18 atoms, 36 k-points, bands at 107 k-points): 4 s on one H100 GPU.", "BoltzTraP2, band interpolation and Boltzmann transport (18 atoms, 16 bands, 166 irreducible k-points): 5 s on 4 vCPUs (AMD EPYC).", "BoltzTraP2, band interpolation and search for valleys (18 atoms, 16 bands, 166 irreducible k-points): 2 s on 4 vCPUs (Intel Xeon).", "Together these used 11 vCPU-minutes and 4 s of an H100."]}}